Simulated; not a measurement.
{"series": "A molecule breaks one of a surface atom's bonds (the proton's relay: none; the surface: Ge(100)-(2×1), with one H on each dimer atom; the site: 1; the bond: to *Ge (a back bond); the atom's end groups: I₂; the atom's bonds to the solid: 2; the earlier steps: 1 × HI)", "what_changes": "the etchant", "about": "These values are gathered from the members' own records, and the series may have further members that aren't given here. A pair of members is compared in the methods that have both. The methods disagree on it if two put it in opposite orders, each by more than any stated margin, and it's otherwise too close to tell if one is within that margin. Signs are counted likewise. A percentage is null where the mean size is within the margin. Agreement between methods doesn't show that they're right.", "quantities": [{"quantity": "the barrier from the lowest earlier minimum on the surface to the saddle, in eV", "methods_and_checks": ["Plane-wave PAW DFT on slabs in VASP 6.6.1, with no zero-point terms. A learned potential proposed the structures, r²SCAN+rVV10 converged them, and any other method is a single point on those. Where 17 saddles from the same search were set against experiments, mostly for small molecules on silicon and metals, r²SCAN+rVV10's energy from the gas was off by 0.38 eV on average (70% of their mean size), and too low in 16. Against seven measured activation energies of eliminations from silanes, halodisilanes and germanes in the gas, r²SCAN+rVV10 with zero-point terms was off by 0.18 eV on average (8%), and missed our mark on the changes between like reactions (0.28 eV off, or about 100% of their mean size). On those molecules ωB97M-V (7%) and CCSD(T) (5%) met our marks. The highest step of one atom's removal didn't predict the measured activation energies of eight whole etches of Si and SiO₂, and missed our mark. Three of those, all by halogens or their atoms, had a stage for which no path to a stable product was found, and the other five were off by 0.8 eV on average (about 80%). These checks, and any counts of repeated searches, are from calculations in our DFT code, another code. The quickest 26 of 28 steps that were searched afresh in both codes had the same sort of outcome, though in one a search found only a part of the path. Their r²SCAN+rVV10 barriers and other energies differed by a mean 0.018 eV (under 2%), and by at most 0.05 eV but for two reaction energies (0.13 and 0.28 eV), whose searches probably found different products. The other 2 weren't compared. RPBE has no dispersion term, so can put a state that dispersion binds, as it does a large adsorbed molecule, far too high. The methods' agreement is therefore also counted without it. A value “on a cluster” is a hybrid's on the slab, corrected to the named method on a cluster that is cut from it, and so isn't independent of that hybrid's."], "members": [{"member": "HI", "note": "Its own record lists a doubt.", "r²SCAN+rVV10": 1.24, "HSE06-D3(BJ)": 1.31, "rev-vdW-DF2": 1.08, "RPBE": 1.36, "ωB97M-V on a cluster": 1.47}, {"member": "I₂", "note": "Its own record lists a doubt. In its product one of the etchant's halogens bridges two atoms.", "r²SCAN+rVV10": 1.64, "HSE06-D3(BJ)": 2.0, "rev-vdW-DF2": 1.12, "RPBE": 1.51}], "agreement": {"margin": 0.03, "all methods but RPBE and ωB97M-V on a cluster": {"on_each_member's_sign": {"agree": 2, "disagree": 0}, "on_each_pair's_order": {"agree": 1, "disagree": 0}}, "all methods": {"on_each_member's_sign": {"agree": 2, "disagree": 0}, "on_each_pair's_order": {"agree": 1, "disagree": 0}}, "HSE06-D3(BJ) against r²SCAN+rVV10": {"on_each_member's_sign": {"agree": 2, "disagree": 0}, "on_each_pair's_order": {"agree": 1, "disagree": 0}, "mean_difference": 0.215, "mean_absolute_difference_as_percent_of_the_mean_size": 14.9, "mean_absolute_difference_in_changes_between_members_as_percent_of_their_mean_size": 72.5}, "rev-vdW-DF2 against r²SCAN+rVV10": {"on_each_member's_sign": {"agree": 2, "disagree": 0}, "on_each_pair's_order": {"agree": 1, "disagree": 0}, "mean_difference": -0.34, "mean_absolute_difference_as_percent_of_the_mean_size": 23.6, "mean_absolute_difference_in_changes_between_members_as_percent_of_their_mean_size": 90.0}, "RPBE against r²SCAN+rVV10": {"on_each_member's_sign": {"agree": 2, "disagree": 0}, "on_each_pair's_order": {"agree": 1, "disagree": 0}, "mean_difference": -0.005, "mean_absolute_difference_as_percent_of_the_mean_size": 8.7, "mean_absolute_difference_in_changes_between_members_as_percent_of_their_mean_size": 62.5}}}, {"quantity": "the largest rise on the whole way from the reactants to the products, any desorption included, in eV", "methods_and_checks": ["Plane-wave PAW DFT on slabs in VASP 6.6.1, with no zero-point terms. A learned potential proposed the structures, r²SCAN+rVV10 converged them, and any other method is a single point on those. Where 17 saddles from the same search were set against experiments, mostly for small molecules on silicon and metals, r²SCAN+rVV10's energy from the gas was off by 0.38 eV on average (70% of their mean size), and too low in 16. Against seven measured activation energies of eliminations from silanes, halodisilanes and germanes in the gas, r²SCAN+rVV10 with zero-point terms was off by 0.18 eV on average (8%), and missed our mark on the changes between like reactions (0.28 eV off, or about 100% of their mean size). On those molecules ωB97M-V (7%) and CCSD(T) (5%) met our marks. The highest step of one atom's removal didn't predict the measured activation energies of eight whole etches of Si and SiO₂, and missed our mark. Three of those, all by halogens or their atoms, had a stage for which no path to a stable product was found, and the other five were off by 0.8 eV on average (about 80%). These checks, and any counts of repeated searches, are from calculations in our DFT code, another code. The quickest 26 of 28 steps that were searched afresh in both codes had the same sort of outcome, though in one a search found only a part of the path. Their r²SCAN+rVV10 barriers and other energies differed by a mean 0.018 eV (under 2%), and by at most 0.05 eV but for two reaction energies (0.13 and 0.28 eV), whose searches probably found different products. The other 2 weren't compared. RPBE has no dispersion term, so can put a state that dispersion binds, as it does a large adsorbed molecule, far too high. The methods' agreement is therefore also counted without it. A value “on a cluster” is a hybrid's on the slab, corrected to the named method on a cluster that is cut from it, and so isn't independent of that hybrid's."], "members": [{"member": "HI", "note": "Its own record lists a doubt.", "r²SCAN+rVV10": 1.24, "HSE06-D3(BJ)": 1.31, "rev-vdW-DF2": 1.08, "RPBE": 1.55, "ωB97M-V on a cluster": 1.47}, {"member": "I₂", "note": "Its own record lists a doubt. In its product one of the etchant's halogens bridges two atoms.", "r²SCAN+rVV10": 1.64, "HSE06-D3(BJ)": 2.0, "rev-vdW-DF2": 1.12, "RPBE": 1.63}], "agreement": {"margin": 0.03, "all methods but RPBE and ωB97M-V on a cluster": {"on_each_member's_sign": {"agree": 2, "disagree": 0}, "on_each_pair's_order": {"agree": 1, "disagree": 0}}, "all methods": {"on_each_member's_sign": {"agree": 2, "disagree": 0}, "on_each_pair's_order": {"agree": 1, "disagree": 0}}, "HSE06-D3(BJ) against r²SCAN+rVV10": {"on_each_member's_sign": {"agree": 2, "disagree": 0}, "on_each_pair's_order": {"agree": 1, "disagree": 0}, "mean_difference": 0.215, "mean_absolute_difference_as_percent_of_the_mean_size": 14.9, "mean_absolute_difference_in_changes_between_members_as_percent_of_their_mean_size": 72.5}, "rev-vdW-DF2 against r²SCAN+rVV10": {"on_each_member's_sign": {"agree": 2, "disagree": 0}, "on_each_pair's_order": {"agree": 1, "disagree": 0}, "mean_difference": -0.34, "mean_absolute_difference_as_percent_of_the_mean_size": 23.6, "mean_absolute_difference_in_changes_between_members_as_percent_of_their_mean_size": 90.0}, "RPBE against r²SCAN+rVV10": {"on_each_member's_sign": {"agree": 2, "disagree": 0}, "on_each_pair's_order": {"agree": 1, "disagree": 0}, "mean_difference": 0.15, "mean_absolute_difference_as_percent_of_the_mean_size": 11.1, "mean_absolute_difference_in_changes_between_members_as_percent_of_their_mean_size": 80.0}}}, {"quantity": "the saddle's energy from the gas, in eV", "methods_and_checks": ["Plane-wave PAW DFT on slabs in VASP 6.6.1, with no zero-point terms. A learned potential proposed the structures, r²SCAN+rVV10 converged them, and any other method is a single point on those. Where 17 saddles from the same search were set against experiments, mostly for small molecules on silicon and metals, r²SCAN+rVV10's energy from the gas was off by 0.38 eV on average (70% of their mean size), and too low in 16. Against seven measured activation energies of eliminations from silanes, halodisilanes and germanes in the gas, r²SCAN+rVV10 with zero-point terms was off by 0.18 eV on average (8%), and missed our mark on the changes between like reactions (0.28 eV off, or about 100% of their mean size). On those molecules ωB97M-V (7%) and CCSD(T) (5%) met our marks. The highest step of one atom's removal didn't predict the measured activation energies of eight whole etches of Si and SiO₂, and missed our mark. Three of those, all by halogens or their atoms, had a stage for which no path to a stable product was found, and the other five were off by 0.8 eV on average (about 80%). These checks, and any counts of repeated searches, are from calculations in our DFT code, another code. The quickest 26 of 28 steps that were searched afresh in both codes had the same sort of outcome, though in one a search found only a part of the path. Their r²SCAN+rVV10 barriers and other energies differed by a mean 0.018 eV (under 2%), and by at most 0.05 eV but for two reaction energies (0.13 and 0.28 eV), whose searches probably found different products. The other 2 weren't compared. RPBE has no dispersion term, so can put a state that dispersion binds, as it does a large adsorbed molecule, far too high. The methods' agreement is therefore also counted without it. A value “on a cluster” is a hybrid's on the slab, corrected to the named method on a cluster that is cut from it, and so isn't independent of that hybrid's."], "members": [{"member": "HI", "note": "Its own record lists a doubt.", "r²SCAN+rVV10": 0.98, "HSE06-D3(BJ)": 0.94, "rev-vdW-DF2": 0.81, "RPBE": 1.55, "ωB97M-V on a cluster": 1.15}, {"member": "I₂", "note": "Its own record lists a doubt. In its product one of the etchant's halogens bridges two atoms.", "r²SCAN+rVV10": 1.02, "HSE06-D3(BJ)": 1.18, "rev-vdW-DF2": 0.42, "RPBE": 1.63, "ωB97M-V on a cluster": 1.73}], "agreement": {"margin": 0.03, "all methods but RPBE and ωB97M-V on a cluster": {"on_each_member's_sign": {"agree": 2, "disagree": 0}, "on_each_pair's_order": {"agree": 0, "disagree": 1}}, "all methods": {"on_each_member's_sign": {"agree": 2, "disagree": 0}, "on_each_pair's_order": {"agree": 0, "disagree": 1}}, "HSE06-D3(BJ) against r²SCAN+rVV10": {"on_each_member's_sign": {"agree": 2, "disagree": 0}, "on_each_pair's_order": {"agree": 1, "disagree": 0}, "mean_difference": 0.06, "mean_absolute_difference_as_percent_of_the_mean_size": 10.0, "mean_absolute_difference_in_changes_between_members_as_percent_of_their_mean_size": 500.0}, "rev-vdW-DF2 against r²SCAN+rVV10": {"on_each_member's_sign": {"agree": 2, "disagree": 0}, "on_each_pair's_order": {"agree": 0, "disagree": 1}, "mean_difference": -0.385, "mean_absolute_difference_as_percent_of_the_mean_size": 38.5, "mean_absolute_difference_in_changes_between_members_as_percent_of_their_mean_size": 1075.0}, "RPBE against r²SCAN+rVV10": {"on_each_member's_sign": {"agree": 2, "disagree": 0}, "on_each_pair's_order": {"agree": 1, "disagree": 0}, "mean_difference": 0.59, "mean_absolute_difference_as_percent_of_the_mean_size": 59.0, "mean_absolute_difference_in_changes_between_members_as_percent_of_their_mean_size": 100.0}, "ωB97M-V on a cluster against r²SCAN+rVV10": {"on_each_member's_sign": {"agree": 2, "disagree": 0}, "on_each_pair's_order": {"agree": 1, "disagree": 0}, "mean_difference": 0.44, "mean_absolute_difference_as_percent_of_the_mean_size": 44.0, "mean_absolute_difference_in_changes_between_members_as_percent_of_their_mean_size": 1350.0}}}, {"quantity": "the adsorption energy, in eV", "methods_and_checks": ["Plane-wave PAW DFT on slabs in VASP 6.6.1, with no zero-point terms. A learned potential proposed the structures, r²SCAN+rVV10 converged them, and any other method is a single point on those. Where 17 saddles from the same search were set against experiments, mostly for small molecules on silicon and metals, r²SCAN+rVV10's energy from the gas was off by 0.38 eV on average (70% of their mean size), and too low in 16. Against seven measured activation energies of eliminations from silanes, halodisilanes and germanes in the gas, r²SCAN+rVV10 with zero-point terms was off by 0.18 eV on average (8%), and missed our mark on the changes between like reactions (0.28 eV off, or about 100% of their mean size). On those molecules ωB97M-V (7%) and CCSD(T) (5%) met our marks. The highest step of one atom's removal didn't predict the measured activation energies of eight whole etches of Si and SiO₂, and missed our mark. Three of those, all by halogens or their atoms, had a stage for which no path to a stable product was found, and the other five were off by 0.8 eV on average (about 80%). These checks, and any counts of repeated searches, are from calculations in our DFT code, another code. The quickest 26 of 28 steps that were searched afresh in both codes had the same sort of outcome, though in one a search found only a part of the path. Their r²SCAN+rVV10 barriers and other energies differed by a mean 0.018 eV (under 2%), and by at most 0.05 eV but for two reaction energies (0.13 and 0.28 eV), whose searches probably found different products. The other 2 weren't compared. RPBE has no dispersion term, so can put a state that dispersion binds, as it does a large adsorbed molecule, far too high. The methods' agreement is therefore also counted without it. A value “on a cluster” is a hybrid's on the slab, corrected to the named method on a cluster that is cut from it, and so isn't independent of that hybrid's."], "members": [{"member": "HI", "note": "Its own record lists a doubt.", "r²SCAN+rVV10": -0.25, "HSE06-D3(BJ)": -0.37, "rev-vdW-DF2": -0.27, "RPBE": 0.19, "ωB97M-V on a cluster": -0.32}, {"member": "I₂", "note": "Its own record lists a doubt. In its product one of the etchant's halogens bridges two atoms.", "r²SCAN+rVV10": -0.62, "HSE06-D3(BJ)": -0.81, "rev-vdW-DF2": -0.7, "RPBE": 0.12}], "agreement": {"margin": 0.03, "all methods but RPBE and ωB97M-V on a cluster": {"on_each_member's_sign": {"agree": 2, "disagree": 0}, "on_each_pair's_order": {"agree": 1, "disagree": 0}}, "all methods": {"on_each_member's_sign": {"agree": 0, "disagree": 2}, "on_each_pair's_order": {"agree": 1, "disagree": 0}}, "HSE06-D3(BJ) against r²SCAN+rVV10": {"on_each_member's_sign": {"agree": 2, "disagree": 0}, "on_each_pair's_order": {"agree": 1, "disagree": 0}, "mean_difference": -0.155, "mean_absolute_difference_as_percent_of_the_mean_size": 35.6, "mean_absolute_difference_in_changes_between_members_as_percent_of_their_mean_size": 18.9}, "rev-vdW-DF2 against r²SCAN+rVV10": {"on_each_member's_sign": {"agree": 2, "disagree": 0}, "on_each_pair's_order": {"agree": 1, "disagree": 0}, "mean_difference": -0.05, "mean_absolute_difference_as_percent_of_the_mean_size": 11.5, "mean_absolute_difference_in_changes_between_members_as_percent_of_their_mean_size": 16.2}, "RPBE against r²SCAN+rVV10": {"on_each_member's_sign": {"agree": 0, "disagree": 2}, "on_each_pair's_order": {"agree": 1, "disagree": 0}, "mean_difference": 0.59, "mean_absolute_difference_as_percent_of_the_mean_size": 135.6, "mean_absolute_difference_in_changes_between_members_as_percent_of_their_mean_size": 81.1}}}]}